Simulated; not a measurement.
{"formula": "Li3ReH8", "space_group": "I-42m", "property": "relaxed structure and formation energy", "method": {"name": "r²SCAN", "program": "dft", "known_error": "On compounds other than oxides and halides in our tests, it missed measured formation enthalpies by 0.06 eV per atom and volumes by 1.6% on average. Its competing phases and elements may have used any of our builds. Put on one zero, their energies agreed within 0.13 meV per atom in nine of ten, but about one magnetic run in fifty ended in another state."}, "notes": ["The values with spin–orbit coupling rest on a further run, with no atom moved. All the others leave it out.", "The hull is built from a list of measured and predicted phases of these elements, in the same method. Most of those were relaxed by a learned potential and then loosely by DFT, which in a few left the potential's cell as it was.", "In our tests the cohesive energies of 22 transition metals missed by 0.4 eV per atom on average, and a compound carries its elements' errors in proportion.", "The formation energy leaves out zero-point energy, which matters with so much hydrogen.", "A label such as Li1 counts that element's sites, in the structure's order.", "The formation energy is relative to bcc Li, hcp Re and H₂ molecules.", "The gap in r²SCAN is typically 20 to 30% too narrow, by our tests."], "values": {"formation_energy_eV_per_atom": -0.316, "energy_above_hull_meV_per_atom": 19, "cohesive_energy_eV_per_atom": 2.9, "band_gap_eV": 3.15, "gap_is_direct": true, "least_direct_gap_eV": 3.15, "density_g_per_cm3": 3.9, "volume_Å3_per_atom": 7.63, "magnetic_order": "none", "formation_energy_with_spin_orbit_eV_per_atom": -0.308, "band_gap_with_spin_orbit_eV": 3.14, "least_direct_gap_with_spin_orbit_eV": 3.14, "dimensions_of_bonding": 3, "is_polar": false, "nearest_neighbours_Å": {"Re–H": 1.69, "Li–H": 1.93}, "neighbours": {"Li1": "4 H at 1.93 Å [LiH₄, with angles of 93 and 152°]", "Li2": "8 H (4 at 1.98 and 4 at 2.24 Å)", "Re": "8 H (4 at 1.69 and 4 at 1.71 Å) [ReH₈ triangular dodecahedron]", "H1": "1 Re at 1.69 Å and 2 Li at 1.98 Å", "H2": "1 Re at 1.71 Å and 3 Li (1 at 1.93 and 2 at 2.24 Å)"}, "shortest_distances_of_other_pairs_Å": {"Li–Li": 3.1, "Li–Re": 3.1}, "lowest_mixture_of_other_formulas": [{"formula": "Li2ReH9", "space_group": "Cm", "share_of_atoms": 0.714, "formation_energy_eV_per_atom": -0.253, "structure_is_by_analogy": true}, {"formula": "LiH", "space_group": "Fm-3m", "share_of_atoms": 0.262, "formation_energy_eV_per_atom": -0.468, "structure_is_from": "the Materials Project"}, {"formula": "Re", "share_of_atoms": 0.024}], "energy_above_that_mixture_meV_per_atom": -13}, "structure": {"cell": {"a": 4.965, "c": 7.432}, "sites": [["Li", "2a", 0, 0, 0], ["Li", "4d", 0, 0.5, 0.25], ["Re", "2b", 0, 0, 0.5], ["H", "8i", 0.1379, 0.1379, 0.3141], ["H", "8i", 0.2339, 0.2339, 0.5632]], "relaxed_in": "r²SCAN", "before_relaxation": {"source": "a calculated one from the Alexandria database", "space_group": "I-42m", "cell": {"a": 4.985, "c": 7.24}, "sites": [["Li", "2a", 0, 0, 0], ["Li", "4d", 0, 0.5, 0.25], ["Re", "2b", 0, 0, 0.5], ["H", "8i", 0.1377, 0.1377, 0.3075], ["H", "8i", 0.235, 0.235, 0.5635]]}}, "notes_on_the_results": {"notes": ["DFT reaches this structure both by itself and after a learned potential has taken the relaxation's first steps. No distortion of lower symmetry was looked for, except any that an order of spins or orbitals brings, so the crystal may be unstable against one.", "Through its 4 H, Li1 shares corners with 8 Li (Li–H–Li 96°) and 4 Re. Through its 8 H, Li2 shares edges with 4 Li and 4 Re, and corners with 4 Li. Through its 8 H, Re shares edges with 8 Li, and corners with 4 Li.", "The crystal lies 19 meV per atom above another structure of this formula, one built by analogy with a form of Na₃ReH₈, in space group Cm. That structure has a formation energy of −0.335 eV per atom and 8.2 Å³ per atom, and is listed with 12 atoms in its primitive cell. On its own mesh of k-points, that structure's gap is 2.6 eV in r²SCAN.", "No moments survive from a start with parallel spins.", "The band gap is direct, at the zone-boundary point k = (0.5, 0.5, 0.5). Here k is in the reciprocal axes of the conventional cell."]}, "run_times": {"relaxation_and_ground_state": ["The learned potential PET-MAD, first guess at the structure, which DFT may not use (12 atoms): 17 s on 4 vCPUs (AMD EPYC).", "r²SCAN single point, 4 runs (12 atoms): from 5 s (5×5×5 k-mesh, spin-polarised) to 9 s (432 k-points) on 4 vCPUs (Intel Xeon), summing to 26 s.", "r²SCAN relaxation, 3 runs (12 atoms): from 6 s (5×5×5 k-mesh, 2 steps) to 14 s (5×5×5 k-mesh, 8 steps) on 4 vCPUs (Intel Xeon), summing to 27 s.", "r²SCAN single point with band energies, 3 runs (12 atoms, 5×5×5 k-mesh): from 4 s (bands at 33 k-points) to 9 s (bands at 72 k-points) on 4 vCPUs (Intel Xeon), summing to 20 s.", "r²SCAN+SOC single point with band energies (12 atoms, 75 k-points, bands at 9 k-points): 8 s on 4 vCPUs (Intel Xeon).", "Together these used 6.5 vCPU-minutes."]}}